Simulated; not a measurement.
{"formula": "Na2USb2S6", "space_group": "C2/m", "property": "magnetic ground state among collinear orders", "method": {"name": "r²SCAN+rVV10", "program": "dft", "known_error": "On compounds of Ce, Yb and the actinides in our tests, it told rightly whether a magnet has a net moment or is an antiferromagnet in 29 of 41, and gave moments to 30 of 43 that have no magnetic order. Its competing phases and elements may have used any of our builds. Put on one zero, their energies agreed within 0.13 meV per atom in nine of ten, but about one magnetic run in fifty ended in another state."}, "notes": ["The moments are spins alone, and a site's is that within a sphere whose radius is about 0.4 of its atom's shortest bond.", "A label such as S1 counts that element's sites, in the structure's order.", "The values with spin–orbit coupling rest on a further run, with no atom moved and the spins started along c. All the others leave it out. A small change in an actinide's spin doesn't show that the coupling matters little.", "A partly filled 5f shell has several states in r²SCAN, and a calculation can end in one that is up to 0.1 eV per atom above the lowest, with another gap and another ranking of the magnetic orders.", "The moments on uranium are the spins alone, without the orbital moment, which opposes the spin and is usually as large or larger. The real moments on uranium, and their order, may be quite different, or they may vanish.", "r²SCAN puts the filled 5f levels of uranium too high and the empty ones too low, so the real gap may be much wider than r²SCAN's."], "caution": "Some of these results are doubtful; see the notes after them.", "values": {"magnetic_order": "antiferromagnetic", "kind_of_order_is_decided_in_this_method": true, "net_moment_μB_per_formula_unit": 0.0, "site_moments_μB": {"U": [1.88, -1.88], "S1": [0.04, -0.04]}, "with_spin_orbit": {"sizes_of_spin_moments_μB": {"U": 1.76}}, "without_it_on_the_same_k_points": {"sizes_of_spin_moments_μB": {"U": 1.88}}, "list_of_orders": [{"order": "the ground state's order (spins opposed in 2/3 of the U–U pairs at 6.92 Å and all at 6.98 Å)", "energy_meV_per_magnetic_atom": -3.9}, {"order": "spins opposed in 2/3 of the U–U pairs at 6.92 Å and none at 6.98 Å", "energy_meV_per_magnetic_atom": -3.9}, {"order": "parallel spins", "energy_meV_per_magnetic_atom": 0}, {"order": "spins opposed in none of the U–U pairs at 6.92 Å and all at 6.98 Å", "energy_meV_per_magnetic_atom": 0.1}]}, "structure": {"cell": {"a": 6.927, "b": 11.977, "c": 6.972, "beta": 109.94}, "sites": [["Na", "4g", 0, 0.1692, 0], ["U", "2c", 0, 0, 0.5], ["Sb", "4h", 0, 0.3301, 0.5], ["S", "4i", 0.2406, 0, 0.2719], ["S", "8j", 0.2397, 0.1687, 0.726]], "relaxed_in": "r²SCAN+rVV10", "starting_structure": "a calculated one from the Alexandria database"}, "ground_state": {"method": "r²SCAN+rVV10", "program": "dft", "energy_above_hull_meV_per_atom": 52}, "notes_on_the_results": {"notes": ["By their coarse meshes of k-points, the list's energies can be several meV off.", "Spins are opposed in 2/3 of the U–U pairs at 6.92 Å and in all at 6.97 Å. The spins form alternating (1 1 −1) layers, 5.1 Å apart. With its spins parallel, the net moment is 2.00 μB per formula unit, which counts the spin outside the spheres too.", "This is the lowest state found from seven collinear starts. The list's distances and energies, per U, are from rougher runs with fewer k-points, on the structure relaxed from parallel spins. With the two compared states relaxed and with the full k-points, this state lies 6.2 meV per U below parallel spins. The list leaves out the state without moments, which lies at +1145.", "In its magnetic order, a distortion shifts atoms by up to 0.02 Å, which is averaged out in the structure that is given. Before that averaging, U has 6 S (2 at 2.67, 2 at 2.73 and 2 at 2.76 Å)."]}}